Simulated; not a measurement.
{"material": "4 layers of WS₂, stacked as AbA BcB CaC BcB", "series": ["4 layers of WS₂: the stacking changes"], "method": "Plane-wave PAW DFT in VASP, with static nuclei and a dipole correction, for a free-standing stack. It's relaxed in r²SCAN+rVV10 at 380 eV and 12×12 k-points, and again in each of rev-vdW-DF2, optB86b-vdW and LDA, on that method's own lattice. The lattice is the lone layer's. HSE06-D3(BJ) gives single points on the r²SCAN+rVV10 structures, at 350 eV and 6×6 k-points. Levels are generalised Kohn–Sham ones, on the mesh and the lines of symmetry, or for HSE06 on its mesh and at the main method's edges and valleys. Spin–orbit coupling is left out unless it's named, and starts with spin were tried in r²SCAN+rVV10. Each layer's type of structure is assumed, and it may never have been made in that form. The stacking is chosen, and keeps its threefold symmetry. It needn't be the lowest. The FFT grids are set by hand, so that compared runs share them, and VASP warns wherever one is under its accurate size.", "definitions": "A stacking's letters are its planes' sites from the bottom, with capitals for the anions and a space between layers. Two layers are parallel if the sites run the same way from the first plane of each to its second. The binding energy is against the layers alone on the same lattice, per area of one interface, and a spacing is between the facing planes of atoms. The potential's step is the electrostatic potential in the vacuum above less that below, and so is positive where the dipole points up. An electron's vacuum level is that much higher below than above. The polarisation is the dipole per area, which is ε₀ times the step. The moved electrons are those that cross the middle of a gap as the layers are put together.", "known_errors": ["Against measurements, r²SCAN+rVV10's mean absolute error, as a share of their mean, is 16% for the steps of BN's and four dichalcogenides' parallel stacks of 2 to 6 layers (chiefly Wang et al., arXiv:2108.07659, and Cao et al., arXiv:2407.20303; 14 values, mostly too low; 18% in changes between like cases, with 13 of 16 the right way; mark met); 0.3% for hexagonal layers' lattice constants, against their bulk crystals' (11 values, mostly too high; 2.2% in changes between like cases, with 53 of 53 the right way; mark met); 1.6% for the distances between layers' middles, against their bulk crystals' (13 values, mostly too high; 3.4% in changes between like cases, with 67 of 67 the right way; mark met). The marks are our own, and were set beforehand.", "r²SCAN+rVV10's steps are 10% off measured ones in bilayers and 20% in thicker stacks, for BN and dichalcogenides. It puts MoS₂'s above those of WS₂, MoSe₂ and WSe₂, where the one study of all four puts it lowest.", "The LDA has no long-range dispersion. Its binding energies in an early sample of bilayers differ from r²SCAN+rVV10's by 34% (144 cases, mostly below, and 50% at worst).", "Band edges and gaps weren't checked against measurements. These methods' gaps, HSE06's included, are usually under a free layer's quasiparticle gap."], "layers": [{"layer": "WS₂", "structure": "trigonal prismatic (H)", "r²SCAN+rVV10": {"own_lattice_constant_A": 3.173, "strain_percent": 0.0, "size_of_its_own_step_V": 0.0}}], "each_layer_against_the_one_below": ["parallel", "parallel", "parallel"], "lattice_constant_A": {"r²SCAN+rVV10": 3.173, "rev-vdW-DF2": 3.17, "optB86b-vdW": 3.168, "LDA": 3.131}, "binding_energy_meV_per_A2": {"r²SCAN+rVV10": 22.2, "LDA": 12.11}, "spacings_from_the_bottom_A": {"r²SCAN+rVV10": [3.13, 3.122, 3.13], "rev-vdW-DF2": [3.051, 3.05, 3.051], "optB86b-vdW": [3.067, 3.064, 3.066], "LDA": [2.936, 2.94, 2.936]}, "potential's_step_mV": {"r²SCAN+rVV10": -54.7, "rev-vdW-DF2": -61.1, "optB86b-vdW": -57.9, "LDA": -78.9, "HSE06-D3(BJ)": -49.3}, "methods_agree_on_its_sign": "yes", "polarisation_pC_per_m": {"r²SCAN+rVV10": -0.484, "rev-vdW-DF2": -0.541, "optB86b-vdW": -0.513, "LDA": -0.699, "HSE06-D3(BJ)": -0.437}, "rise_of_the_mean_potential_at_the_atoms_from_each_layer_to_the_next_mV": {"r²SCAN+rVV10": [-46.5, -54.3, 46.0], "rev-vdW-DF2": [-52.2, -60.3, 51.4], "rev-vdW-DF2 with spin–orbit coupling": [-51.7, -59.7, 50.7], "optB86b-vdW": [-49.7, -57.0, 48.8], "LDA": [-66.7, -77.7, 65.5], "HSE06": [-41.9, -48.8, 41.4]}, "electrons_moved_up_across_each_gap_1e12_per_cm2": {"r²SCAN+rVV10": [1.6, 1.7, -1.62]}, "gap_eV": {"r²SCAN+rVV10": 1.282, "rev-vdW-DF2": 1.119, "rev-vdW-DF2 with spin–orbit coupling": 0.987, "optB86b-vdW": 1.149, "LDA": 0.996, "HSE06": 1.683}, "valence_and_conduction_edges_against_the_vacuum_above_eV": {"r²SCAN+rVV10": [-5.325, -4.043], "rev-vdW-DF2": [-5.355, -4.236], "rev-vdW-DF2 with spin–orbit coupling": [-5.35, -4.362], "optB86b-vdW": [-5.325, -4.177], "LDA": [-5.265, -4.269], "HSE06": [-5.534, -3.851]}, "their_places": {"r²SCAN+rVV10": ["Γ, with 6%, 35%, 47% and 12% on the layers from the bottom", "K, with 100%, 0%, 0% and 0% on the layers from the bottom"], "rev-vdW-DF2 with spin–orbit coupling": ["Γ, with 6%, 34%, 48% and 12% on the layers from the bottom", "0.53 of the way from Γ to K, with 32%, 38%, 20% and 10% on the layers from the bottom"], "HSE06": ["Γ, with 7%, 35%, 46% and 12% on the layers from the bottom", "K, with 100%, 0%, 0% and 0% on the layers from the bottom"]}, "r²SCAN+rVV10_structure": {"cell_A": [[2.7482, -1.5867, 0.0], [2.7482, 1.5867, 0.0], [0.0, 0.0, 37.0]], "fractional_positions": {"S": "0.0000 0.0000 0.2041; 0.0000 0.0000 0.2886; 0.3333 0.3333 0.3732; 0.3333 0.3333 0.4578; 0.6667 0.6667 0.5422; 0.6667 0.6667 0.6268; 0.3333 0.3333 0.7114; 0.3333 0.3333 0.7959", "W": "0.3333 0.3333 0.2463; 0.6667 0.6667 0.4155; 0.0000 0.0000 0.5845; 0.6667 0.6667 0.7537"}}, "run_times": ["r²SCAN+rVV10 relaxation in VASP, 3 runs (3 atoms): 62 to 145 s each on 8 vCPUs (AMD EPYC).", "r²SCAN+rVV10 relaxation in VASP (12 atoms): 473 s on 16 vCPUs (AMD EPYC).", "r²SCAN+rVV10 single point and bands in VASP (12 atoms): 241 s on 32 vCPUs (AMD EPYC).", "rev-vdW-DF2 relaxation in VASP, 3 runs (3 to 12 atoms): 58 to 310 s each on 8 vCPUs (AMD EPYC).", "rev-vdW-DF2 single point and bands in VASP (12 atoms): 156 s on 16 vCPUs (AMD EPYC).", "rev-vdW-DF2 single point and bands with spin–orbit coupling in VASP (12 atoms): 719 s on 32 vCPUs (AMD EPYC).", "optB86b-vdW relaxation in VASP, 3 runs (3 to 12 atoms): 50 to 469 s each on 8 vCPUs (AMD EPYC).", "optB86b-vdW single point and bands in VASP (12 atoms): 181 s on 16 vCPUs (AMD EPYC).", "LDA relaxation in VASP, 3 runs (3 to 12 atoms): 27 to 315 s each on 8 vCPUs (AMD EPYC).", "LDA single point and bands in VASP (12 atoms): 237 s on 16 vCPUs (Intel Xeon).", "r²SCAN+rVV10 single points with spin in VASP (12 atoms): 1,041 s on 16 vCPUs (Intel Xeon).", "r²SCAN+rVV10 single points of the layers, together and alone, in VASP (12 atoms): 447 s on 16 vCPUs (AMD EPYC).", "HSE06-D3(BJ) single point in VASP (12 atoms): 1,193 s on 32 vCPUs (AMD EPYC)."]}